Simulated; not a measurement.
{"formula": "TlSbF6", "space_group": "R-3m", "property": "dielectric response", "method": {"name": "r²SCAN perturbation theory, at 0 K", "program": "dft", "known_error": "In our tests against measurements, in r²SCAN, electronic permittivities of main-group and closed-shell compounds were typically 4% too high (65 crystals)."}, "notes": ["The indices and the reflectance, at normal incidence, hold well below the gap and above the vibrations, and the polarisability is by Clausius and Mossotti's relation. A single permittivity is a mean over directions, and the single index and the reflectance follow from the mean electronic permittivity. The principal indices are listed lowest first, and the birefringence is their spread.", "Tensors have x along a and y in the plane of a and b, and a Born tensor is that of the atom at its site's listed position, with a row for each direction of the field.", "The listed frequencies are harmonic, at Γ and transverse, with each degenerate set given once, and a negative one is imaginary. Stability away from Γ wasn't calculated.", "The values leave out spin–orbit coupling.", "The remaining notes are on the crystal's structure and ground state.", "A real form can lie above another if it is made at high pressure or temperature. DFT can also misrank two forms, as r²SCAN puts rutile above anatase, and hcp Co above bcc.", "Without spin–orbit coupling, the gap in r²SCAN of a halide of Tl or Pb is typically about 10% too narrow."], "caution": "Some of these results are doubtful; see the notes after them.", "structure": {"cell": {"a": 7.754, "c": 7.717}, "sites": [["Tl", "3a", 0, 0, 0], ["Sb", "3b", 0, 0, 0.5], ["F", "18h", 0.114, 0.886, 0.6451]], "relaxed_in": "r²SCAN", "starting_structure": "a calculated one from the Materials Project"}, "values": {"static_permittivity": null, "electronic_permittivity": 2.37, "ionic_permittivity": null, "refractive_index": 1.54, "principal_refractive_indices": [1.531, 1.531, 1.553], "birefringence": 0.022, "reflectance_below_the_gap": 0.045, "electronic_polarisability_Å3_per_formula_unit": 10.0, "static_permittivity_tensor": null, "electronic_permittivity_tensor": [[2.34, 0, 0], [0, 2.34, 0], [0, 0, 2.41]], "born_charges_e": [{"site": "Tl", "mean": 1.67, "tensor": [[1.73, 0, 0], [0, 1.73, 0], [0, 0, 1.56]]}, {"site": "Sb", "mean": 4.22, "tensor": [[4.03, 0, 0], [0, 4.03, 0], [0, 0, 4.61]]}, {"site": "F", "mean": -0.98, "tensor": [[-1.13, 0.3, -0.21], [0.3, -0.79, 0.12], [-0.22, 0.13, -1.03]]}], "infrared_active_frequencies_cm-1": [44, 56, 176, 254, 267, 628, 630], "permittivity_that_each_adds": null, "other_optical_frequencies_cm-1": [-45, 69, 185, 266, 273, 555, 625], "highest_polar_longitudinal_frequency_cm-1": 672}, "ground_state": {"method": "r²SCAN", "program": "dft", "energy_above_hull_meV_per_atom": 6, "magnetic_order": "none"}, "notes_on_the_results": {"notes": ["The static permittivity is too unsure to count as a result. A vibration at Γ is imaginary, at 45i cm⁻¹, so in r²SCAN the crystal would distort, unless zero-point motion or heat holds it. The ions' response holds only at a minimum. Moving the atoms along the vibration at 45i cm⁻¹ would lower the space group to R-3. As calculated, the static permittivity would be 9.81 in the plane of a and b and 7.93 along c, with a mean of 9.18.", "The lowest optical vibration's kinetic energy is 100% F, and the highest one's 78% F and 22% Sb.", "The structure's symmetry forbids piezoelectricity.", "The remaining notes are on the crystal's structure and ground state.", "The crystal lies 6 meV per atom above another structure of this formula, one built by analogy with a form of TlAsF₆, in space group R-3."]}, "run_times": {"this_property": ["r²SCAN DFPT Γ-point phonons, permittivity and Born charges with their ground state (8 atoms, 80 k-points, further k-points of its own for the field's response): 14 s on 16 vCPUs (AMD EPYC)."]}}